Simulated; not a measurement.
{"formula": "SnGeO4", "space_group": "Cmmm", "property": "quasiparticle band gap", "method": {"name": "G₀W₀ from r²SCAN, without phonons or spin–orbit coupling, but for the values that name the coupling", "program": "dft", "known_error": "In our tests on 25 oxides such as SnO₂, CaO and LaAlO₃, G₀W₀ from r²SCAN missed 12 measured band gaps by 0.4 eV on average, either way, and lay 0.3 above 13 edges of absorption."}, "notes": ["For the gap with spin–orbit coupling, each band edge is moved as the coupling moves it in r²SCAN.", "Excitons absorb light below this gap: by some tens of meV in a covalent semiconductor, by up to several tenths of an eV in an oxide, and by 1 to 4 eV where molecular ions or separate groups, such as NO₂⁻ or VO₄³⁻, hold them.", "The DFT code gives the quasiparticle levels, and our own scripts extrapolate them in plane waves and k-points and interpolate them onto a denser mesh of k-points."], "values": {"band_gap_eV": 3.5, "gap_type": "direct", "valence_top_at": "Γ", "conduction_bottom_at": "Γ", "least_direct_gap_eV": 3.5, "numerical_error_eV": 0.06, "quasiparticle_weight_at_valence_top": 0.78, "quasiparticle_weight_at_conduction_bottom": 0.84, "gap_between_the_same_states_in_r²SCAN_eV": 1.83, "gap_between_the_same_states_with_bare_exchange_eV": 11.7, "band_gap_with_spin_orbit_eV": 3.51, "least_direct_gap_with_spin_orbit_eV": 3.51}, "structure": {"cell": {"a": 6.428, "b": 6.544, "c": 3.043}, "sites": [["Sn", "2a", 0, 0, 0], ["Ge", "2c", 0.5, 0, 0.5], ["O", "4h", 0.2084, 0, 0.5], ["O", "4i", 0, 0.3166, 0]], "relaxed_in": "r²SCAN", "starting_structure": "a calculated one from the Open Quantum Materials Database"}, "ground_state": {"method": "r²SCAN", "program": "dft", "energy_above_hull_meV_per_atom": 51, "band_gap_eV": 1.83, "band_gap_with_spin_orbit_eV": 1.84, "magnetic_order": "none"}, "notes_on_the_results": {"notes": ["On 108 k-points, with the screening and the empty bands cut off at 100 eV, G₀W₀'s gap is an unconverged 3.16 eV. Extrapolating the mesh, from 45 and 108 points, changes that by +0.01 eV. Extrapolating the basis, by runs with harder PAW files and cutoffs of up to 400 eV on a coarser mesh, and by a remainder that is fitted to higher cutoffs in small cells, changes it by +0.34 eV. The numerical error is about ±0.06 eV, mostly from the basis.", "Spin–orbit coupling changes r²SCAN's gap by under 0.02 eV.", "The remaining notes are on the crystal's structure and ground state.", "The crystal's relaxation began in space group P2/m with 6 atoms in the primitive cell, and ended within 0.03 Å of the higher symmetry of space group Cmmm."]}, "run_times": {"this_property": ["G₀W₀@r²SCAN quasiparticle energies with their ground state, 6 runs (6 atoms): from 6 s (8 k-points, 171 bands, 100 eV screening cutoff) to 43 s (8 k-points, 1,193 bands, 400 eV screening cutoff) on 4 vCPUs (AMD EPYC), summing to 1.8 min.", "r²SCAN single point with band energies (6 atoms, 128 k-points, bands at 44 k-points): 8 s on 4 vCPUs (AMD EPYC).", "r²SCAN+SOC single point with band energies (6 atoms, 128 k-points, with a search for the band edges over many further k-points): 7 s on 16 vCPUs (AMD EPYC).", "Together these used 9.5 vCPU-minutes."]}}